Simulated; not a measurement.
{"formula": "La2Cu4AlSi3", "space_group": "P-4m2", "property": "relaxed structure and formation energy", "method": {"name": "r²SCAN", "program": "dft", "known_error": "On alloys and other crystals with few anions or none in our tests, it missed measured formation enthalpies by 0.05 eV per atom and volumes by 1.5% on average. Its competing phases and elements may have used any of our builds. Put on one zero, their energies agreed within 0.13 meV per atom in nine of ten, but about one magnetic run in fifty ended in another state."}, "notes": ["A learned potential took the relaxation's first steps, and DFT finished it. No distortion of lower symmetry was looked for, except any that an order of spins or orbitals brings, so the crystal may be unstable against one.", "The hull is built from a list of measured and predicted phases of these elements, in the same method. Most of those were relaxed by a learned potential and then loosely by DFT, which in a few left the potential's cell as it was.", "In our tests the cohesive energies of 22 transition metals missed by 0.4 eV per atom on average, and a compound carries its elements' errors in proportion.", "The states at the Fermi level are averaged over about 0.1 eV.", "A label such as Cu1 counts that element's sites, in the structure's order.", "The formation energy is relative to double hcp La, fcc Cu, fcc Al and diamond Si.", "Our list of phases has no other structure of this formula, so none was compared."], "structure": {"cell": {"a": 4.136, "c": 10.12}, "sites": [["La", "2g", 0, 0.5, 0.2417], ["Cu", "1a", 0, 0, 0], ["Cu", "1b", 0.5, 0.5, 0], ["Cu", "2g", 0, 0.5, 0.6333], ["Al", "1c", 0.5, 0.5, 0.5], ["Si", "1d", 0, 0, 0.5], ["Si", "2g", 0, 0.5, 0.874]], "relaxed_in": "r²SCAN", "before_relaxation": {"source": "a calculated one from the Alexandria database", "space_group": "P-4m2", "cell": {"a": 4.145, "c": 10.186}, "sites": [["La", "2g", 0, 0.5, 0.242], ["Cu", "1a", 0, 0, 0], ["Cu", "1b", 0.5, 0.5, 0], ["Cu", "2g", 0, 0.5, 0.6346], ["Al", "1c", 0.5, 0.5, 0.5], ["Si", "1d", 0, 0, 0.5], ["Si", "2g", 0, 0.5, 0.8733]]}}, "values": {"formation_energy_eV_per_atom": -0.565, "energy_above_hull_meV_per_atom": 23, "cohesive_energy_eV_per_atom": 4.67, "band_gap_eV": 0.0, "states_at_fermi_level_per_eV_per_atom": 0.35, "unenhanced_sommerfeld_coefficient_mJ_per_K2_per_mol_of_atoms": 0.81, "density_g_per_cm3": 6.17, "volume_Å3_per_atom": 17.31, "magnetic_order": "none", "dimensions_of_bonding": 3, "is_polar": false, "nearest_neighbours_Å": {"Cu–Si": 2.43, "Cu–Al": 2.47, "La–Si": 3.15}, "neighbours": {"La": "6 Si (4 at 3.15 and 2 at 3.33 Å), 8 Cu (4 at 3.19 and 4 at 3.20 Å) and 2 Al at 3.33 Å [1 more Si at 3.72 Å]", "Cu1 and Cu2": "4 Si at 2.43 Å, 4 Cu at 2.92 Å and 4 La at 3.20 Å", "Cu3": "3 Si (1 at 2.44 and 2 at 2.47 Å), 2 Al at 2.47 Å and 4 La at 3.19 Å", "Al": "4 Cu at 2.47 Å, 4 Si at 2.92 Å and 4 La at 3.33 Å", "Si1": "4 Cu at 2.47 Å, 4 Al at 2.92 Å and 4 La at 3.33 Å [distorted cuboctahedron]", "Si2": "5 Cu (4 at 2.43 and 1 at 2.44 Å) and 4 La at 3.15 Å [1 more La at 3.72 Å]"}, "shortest_distances_of_other_pairs_Å": {"Si–Si": 3.88}, "lowest_mixture_of_other_formulas": [{"formula": "LaCu2Si2", "space_group": "I4/mmm", "share_of_atoms": 0.45, "formation_energy_eV_per_atom": -0.615, "structure_is_from": "the Materials Project"}, {"formula": "LaCu6Al5", "space_group": "Fddd", "share_of_atoms": 0.24, "formation_energy_eV_per_atom": -0.406, "structure_is_by_analogy": true}, {"formula": "La3Cu4Si4", "space_group": "Immm", "share_of_atoms": 0.22, "formation_energy_eV_per_atom": -0.652, "structure_is_from": "Alexandria"}, {"formula": "La3Cu2Si4", "space_group": "C2/m", "share_of_atoms": 0.09, "formation_energy_eV_per_atom": -0.773, "structure_is_from": "Alexandria"}], "energy_above_that_mixture_meV_per_atom": 23}, "notes_on_the_results": {"notes": ["No lower state came from starting with parallel or opposed spins."]}, "run_times": {"relaxation_and_ground_state": ["The learned potential PET-MAD, first guess at the structure, which DFT may not use (10 atoms): 10 s on 4 vCPUs (AMD EPYC).", "r²SCAN single point, 10 runs: from 10 s (10 atoms, 196 k-points, light settings) to 40 s (20 atoms, 98 k-points, spin-polarised, light settings) on 4 vCPUs, summing to 3.6 min.", "r²SCAN single point, 2 runs (20 atoms, 108 k-points, spin-polarised, light settings): 19 to 22 s each on 16 vCPUs (AMD EPYC).", "r²SCAN relaxation (10 atoms, 256 k-points, 5 steps): 12 s on 16 vCPUs (AMD EPYC).", "r²SCAN single point with band energies (10 atoms, 256 k-points, bands at 126 k-points): 11 s on 16 vCPUs (AMD EPYC).", "Together these used 32 vCPU-minutes."]}}